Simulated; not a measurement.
{"formula": "Mg2ScTaN4", "space_group": "P2/m", "property": "dielectric response", "method": {"name": "r²SCAN perturbation theory, at 0 K", "program": "dft", "known_error": "In our tests against measurements, in r²SCAN, electronic permittivities over 5, in transition metals' compounds, were typically 16% too high (12 crystals)."}, "notes": ["In our tests on crystals that have gaps under 1.5 eV and no Pb or Bi, the electronic permittivity was up to 40% off.", "The indices and the reflectance, at normal incidence, hold well below the gap and above the vibrations, and the polarisability is by Clausius and Mossotti's relation. A single permittivity is a mean over directions, and the single index and the reflectance follow from the mean electronic permittivity. The principal indices are listed lowest first, and the birefringence is their spread.", "Tensors have x along a and y in the plane of a and b, and a Born tensor is that of the atom at its site's listed position, with a row for each direction of the field. An element's sites are numbered in the structure's order.", "The listed frequencies are harmonic, at Γ and transverse, with each degenerate set given once, and a negative one is imaginary. Stability away from Γ wasn't calculated.", "The values leave out spin–orbit coupling."], "caution": "Some of these results are doubtful; see the notes after them.", "structure": {"cell": {"a": 5.36, "b": 3.119, "c": 5.409, "beta": 109.32}, "sites": [["Mg", "1a", 0, 0, 0], ["Mg", "1f", 0, 0.5, 0.5], ["Sc", "1e", 0.5, 0.5, 0], ["Ta", "1g", 0.5, 0, 0.5], ["N", "2m", 0.265, 0, 0.7409], ["N", "2n", 0.2662, 0.5, 0.2662]], "relaxed_in": "r²SCAN", "starting_structure": "a calculated one from the Alexandria database"}, "values": {"static_permittivity": null, "electronic_permittivity": 7.92, "ionic_permittivity": null, "refractive_index": 2.82, "principal_refractive_indices": [2.495, 2.925, 2.999], "birefringence": 0.505, "reflectance_below_the_gap": 0.226, "electronic_polarisability_Å3_per_formula_unit": 14.2, "static_permittivity_tensor": null, "electronic_permittivity_tensor": [[6.64, 0, -0.9], [0, 9.0, 0], [-0.9, 0, 8.14]], "born_charges_e": [{"site": "Mg1", "mean": 2.51, "tensor": [[3.0, 0, 0.2], [0, 1.9, 0], [0.23, 0, 2.62]]}, {"site": "Mg2", "mean": 2.05, "tensor": [[2.92, 0, 0.6], [0, 1.87, 0], [0.33, 0, 1.36]]}, {"site": "Sc", "mean": 3.66, "tensor": [[1.86, 0, -0.91], [0, 4.0, 0], [-0.25, 0, 5.13]]}, {"site": "Ta", "mean": 6.76, "tensor": [[5.08, 0, -1.32], [0, 8.91, 0], [-1.78, 0, 6.3]]}, {"site": "N1", "mean": -3.58, "tensor": [[-3.5, 0, 0.86], [0, -3.28, 0], [0.82, 0, -3.96]]}, {"site": "N2", "mean": -3.91, "tensor": [[-2.92, 0, -0.14], [0, -5.06, 0], [-0.08, 0, -3.74]]}], "infrared_active_frequencies_cm-1": [-115, 121, 182, 239, 248, 259, 290, 306, 336, 395, 425, 448, 467, 490, 607], "permittivity_that_each_adds": null, "other_optical_frequencies_cm-1": [464, 469, 488, 507, 658, 708], "highest_polar_longitudinal_frequency_cm-1": 709}, "ground_state": {"method": "r²SCAN", "program": "dft", "energy_above_hull_meV_per_atom": 24, "magnetic_order": "none"}, "notes_on_the_results": {"notes": ["The least direct gap is only 0.79 eV in r²SCAN, whose gaps are usually too narrow, so the electronic permittivity and the figures that grow with it may be too large. In our tests r²SCAN's ε∞ was 7% above measurement in GaAs, but 29% in Cu₂O, whose band edge has d states.", "The static permittivity is too unsure to count as a result. A vibration at Γ is imaginary, at 115i cm⁻¹, so in r²SCAN the crystal would distort, unless zero-point motion or heat holds it. The ions' response holds only at a minimum. Moving the atoms along the vibration at 115i cm⁻¹ would lower the space group to P2. From the electrons and the real vibrations alone, the static permittivity would be 35.9 along b, and from 25.0 to 72.2 in the plane of a and c, with a mean of 44.4. That leaves out a polar vibration that came out imaginary or at zero, so a real crystal's value may be far higher for a field along that vibration's dipole.", "The lowest optical vibration's kinetic energy is 41% Ta, 37% N and 15% Mg, and the highest one's 100% N.", "By site, the lowest vibration's kinetic energy is 41% Ta, 31% N2 and 11% Mg1.", "The structure's symmetry forbids piezoelectricity.", "The remaining notes are on the crystal's structure and ground state.", "At its size, the gap in r²SCAN is typically 20 to 40% too narrow, by our tests, and can be under half the real one."]}, "run_times": {"this_property": ["r²SCAN DFPT Γ-point phonons, permittivity and Born charges with their ground state (8 atoms, 420 k-points, further k-points of its own for the field's response): 1.9 min on 16 vCPUs (Intel Xeon)."]}}